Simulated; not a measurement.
{"material": "amorphous Al₆₈Si₃₂ oxide", "family": "silicate glasses and oxynitrides", "design": {"base": "Al", "second": "Si", "second_percent": 32, "third": null, "third_percent": 0, "fourth": null, "fourth_percent": 0, "nitrogen": 0}, "nominal_atomic_percent": {"Al": 25.56, "O": 62.41, "Si": 12.03}, "method": "One cell of this glass, which learned potentials quenched from the melt and DFT then relaxed. One cell's values scatter about the glass's. Springs kept the hot anions from pairing. So fast a quench leaves more disorder than a real glass has, and the composition may really crystallise or unmix. VASP then calculated the cells in r²SCAN+rVV10 at one k-point, without spin. A learned potential proposes how the ions follow a strain or a field, and directions in which it slides are pinned. That can leave one cell's modulus a fifth too high. The moduli are Voigt's averages, an upper bound. Neighbours are counted within 1.32 times the cation's usual distance to its three nearest anions, and their means are over the cations. The mean bond length averages each kind of bond's median. The formation energy is from the elements' crystals and molecules, with no correction. The electrons' responses are plain r²SCAN's. The spectrum is of independent electrons on a finer mesh, with the empty bands raised by HSE06's shift. Tauc's line is fitted where α is 30,000 to 200,000 per cm, and no gap is given where it ends well below the cells' lowest transitions. The index is at 633 nm, from ε∞ in a finite field, with that spectrum's dispersion.", "check_against_measurements": {"summary": "Against measurements on dense films and bulk glasses of oxides and oxynitrides, this method's mean error, and its root-mean-square error in a change, were: density 1% low and 5% (45 cases); Young's modulus 18% low and 21% (29 cases); index 1% high and 3% (34 cases); dielectric constant κ 3% low and 37% (76 cases); Tauc gap 13% low and 23% (31 cases, and 1 with no value). Over amorphous materials of all sorts, they were 1% high and 2% for 50 bond lengths, and 1% high and 13% for 53 coordination numbers. No formation energy or thermal conductivity was compared.", "properties": {"density": {"bar": "met", "least_change_taken_as_resolved": "12%"}, "Young's modulus": {"bar": "missed, with an error in a change of 21% (23% among films), against a bar of 11% and 64% for predicting no change", "least_change_taken_as_resolved": "26%"}, "refractive index": {"bar": "missed, with an error in a change of 4.1% among films, against a bar of 3.5% and 19% for predicting no change", "least_change_taken_as_resolved": "7%"}, "dielectric constant κ": {"bar": "missed, with an error in a change of 37% (45% among films), against a bar of 15% and 90% for predicting no change", "least_change_taken_as_resolved": "57%"}, "Tauc gap": {"bar": "missed, with an error in a change of 23%, against a bar of 9% and 39% for predicting no change", "least_change_taken_as_resolved": "26%"}, "mean bond length": {"bar": "missed, with an error in a change of 2.7% among films, against a bar of 2% and 22% for predicting no change", "least_change_taken_as_resolved": "4%"}, "mean coordination number": {"bar": "missed, with an error in a change of 13% (15% among films), against a bar of 10% and 69% for predicting no change", "least_change_taken_as_resolved": "17%"}}}, "atoms_in_the_cell": {"Al": 24, "O": 60, "Si": 12}, "density_g_per_cm3": 2.871, "youngs_modulus_gpa": 118.28, "mean_coordination": 4.25, "mean_bond_length_angstrom": 1.749, "formation_energy_ev_per_atom": -3.098, "static_dielectric_constant": 7.804, "refractive_index": 1.615, "tauc_gap_ev": 5.838, "bulk_modulus_gpa": 91.176, "shear_modulus_gpa": 46.067, "electronic_dielectric_constant": 2.574, "hse06_gap_between_levels_at_gamma_ev": 5.349, "failures": [], "structure_from_the_learned_potential": {"cubic_cell_side_angstrom": 10.409, "positions_angstrom": {"Al": [[4.123, 0.88, 3.324], [5.838, 0.78, 5.84], [4.347, 7.198, 9.109], [9.269, 1.328, 5.911], [8.085, 8.266, 10.119], [8.264, 6.286, 6.204], [2.459, 4.694, 9.987], [9.599, 8.763, 7.596], [10.113, 5.921, 9.098], [7.172, 2.091, 3.872], [0.658, 3.069, 8.21], [8.405, 3.883, 7.301], [8.022, 5.831, 1.122], [2.27, 1.423, 9.759], [7.288, 4.851, 4.198], [9.97, 10.399, 0.093], [4.9, 6.589, 5.746], [1.204, 6.778, 1.515], [4.982, 1.661, 0.115], [9.225, 10.301, 3.154], [9.955, 2.884, 3.278], [2.907, 9.295, 10.296], [1.383, 0.445, 6.746], [2.017, 7.716, 7.464]], "O": [[2.929, 0.17, 2.226], [4.753, 2.093, 1.867], [9.404, 9.22, 9.254], [10.055, 10.296, 6.723], [3.742, 0.484, 10.04], [7.94, 6.054, 2.943], [6.091, 9.668, 6.609], [9.034, 5.511, 7.707], [8.1, 4.149, 0.668], [2.263, 6.217, 2.727], [1.125, 5.892, 10.38], [8.012, 4.511, 5.752], [5.066, 1.931, 6.867], [3.454, 2.614, 3.823], [8.334, 3.408, 3.57], [8.071, 7.969, 7.045], [5.995, 3.625, 3.686], [7.819, 0.904, 2.586], [0.36, 7.416, 7.887], [2.134, 3.021, 10.335], [1.331, 10.372, 10.115], [1.751, 8.957, 3.889], [0.944, 3.563, 3.966], [6.977, 3.388, 8.083], [2.468, 3.823, 5.96], [9.473, 6.697, 4.991], [10.024, 3.939, 9.39], [6.544, 0.971, 0.211], [5.72, 1.075, 4.063], [6.614, 6.363, 5.299], [1.947, 8.424, 1.235], [9.335, 1.601, 10.147], [6.822, 7.207, 0.841], [1.857, 4.454, 8.219], [4.155, 4.672, 2.065], [1.627, 1.579, 8.086], [4.017, 7.965, 5.134], [5.947, 9.466, 1.977], [4.188, 5.475, 4.518], [8.372, 9.568, 0.948], [5.38, 7.281, 7.556], [10.089, 7.054, 2.266], [1.614, 1.455, 5.397], [10.257, 3.02, 1.605], [4.783, 7.173, 2.581], [9.76, 1.243, 4.184], [2.09, 9.216, 6.452], [3.725, 0.077, 4.845], [3.827, 5.686, 9.679], [8.932, 6.681, 10.203], [2.931, 8.285, 8.815], [4.604, 4.474, 7.29], [4.495, 8.248, 0.192], [6.747, 8.752, 9.107], [2.954, 6.365, 6.851], [7.561, 1.474, 5.588], [0.201, 10.2, 2.029], [4.747, 2.875, 9.343], [8.667, 8.764, 3.664], [9.754, 2.688, 7.018]], "Si": [[4.612, 3.383, 2.87], [5.41, 3.118, 7.893], [2.97, 9.107, 4.998], [2.083, 2.85, 4.775], [6.543, 8.494, 7.549], [5.511, 7.989, 1.434], [9.098, 7.209, 3.53], [3.027, 4.767, 7.084], [9.34, 3.134, 0.31], [3.786, 5.97, 3.05], [7.082, 0.074, 1.377], [1.688, 9.586, 2.391]]}}, "structure_relaxed_by_dft": {"cubic_cell_side_angstrom": 10.4, "positions_angstrom": {"Al": [[4.12, 0.881, 3.318], [5.823, 0.774, 5.821], [4.347, 7.183, 9.1], [9.259, 1.33, 5.907], [8.079, 8.258, 10.114], [8.254, 6.281, 6.201], [2.45, 4.685, 9.983], [9.593, 8.757, 7.587], [10.106, 5.925, 9.085], [7.169, 2.094, 3.871], [0.658, 3.07, 8.198], [8.403, 3.886, 7.302], [8.017, 5.832, 1.118], [2.265, 1.416, 9.757], [7.287, 4.847, 4.193], [9.963, 10.387, 0.093], [4.901, 6.586, 5.737], [1.2, 6.775, 1.51], [4.978, 1.655, 0.111], [9.218, 10.294, 3.153], [9.954, 2.885, 3.276], [2.906, 9.278, 10.284], [1.383, 0.447, 6.743], [2.017, 7.705, 7.453]], "O": [[2.926, 0.172, 2.229], [4.745, 2.091, 1.857], [9.396, 9.211, 9.245], [10.044, 10.291, 6.721], [3.742, 0.475, 10.032], [7.935, 6.048, 2.939], [6.071, 9.658, 6.6], [9.022, 5.516, 7.701], [8.085, 4.148, 0.662], [2.252, 6.21, 2.726], [1.119, 5.888, 10.369], [7.996, 4.504, 5.754], [5.057, 1.931, 6.845], [3.449, 2.608, 3.814], [8.335, 3.406, 3.574], [8.064, 7.965, 7.04], [5.995, 3.63, 3.675], [7.817, 0.908, 2.587], [0.359, 7.411, 7.883], [2.136, 3.012, 10.339], [1.33, 10.353, 10.107], [1.74, 8.96, 3.894], [0.947, 3.569, 3.971], [6.979, 3.373, 8.079], [2.487, 3.797, 5.971], [9.47, 6.692, 4.99], [10.014, 3.941, 9.375], [6.542, 0.973, 0.206], [5.717, 1.083, 4.05], [6.611, 6.363, 5.285], [1.947, 8.414, 1.236], [9.331, 1.599, 10.143], [6.82, 7.205, 0.85], [1.852, 4.453, 8.215], [4.154, 4.675, 2.062], [1.622, 1.578, 8.084], [4.002, 7.95, 5.125], [5.938, 9.464, 1.976], [4.177, 5.465, 4.524], [8.367, 9.559, 0.95], [5.377, 7.268, 7.548], [10.079, 7.065, 2.261], [1.62, 1.442, 5.387], [10.255, 3.039, 1.604], [4.774, 7.171, 2.592], [9.755, 1.244, 4.181], [2.091, 9.213, 6.454], [3.74, 0.078, 4.849], [3.822, 5.67, 9.667], [8.925, 6.678, 10.193], [2.929, 8.267, 8.806], [4.616, 4.475, 7.283], [4.484, 8.231, 0.196], [6.737, 8.741, 9.105], [2.956, 6.358, 6.841], [7.552, 1.462, 5.584], [0.194, 10.193, 2.022], [4.74, 2.864, 9.327], [8.651, 8.763, 3.667], [9.75, 2.692, 7.006]], "Si": [[4.608, 3.381, 2.864], [5.41, 3.113, 7.881], [2.966, 9.105, 5.0], [2.088, 2.846, 4.776], [6.535, 8.488, 7.542], [5.503, 7.983, 1.44], [9.085, 7.206, 3.528], [3.033, 4.762, 7.085], [9.332, 3.137, 0.305], [3.775, 5.966, 3.055], [7.079, 0.078, 1.377], [1.682, 9.579, 2.389]]}}, "run_times": ["melt and quench on the learned potential PET-MAD-S 1.6, 3 runs (101 atoms): 3,037 to 3,543 s each on 4 vCPUs (Intel Xeon).", "r²SCAN+rVV10 relaxation in VASP, 6 runs (96 to 101 atoms): 152 to 257 s each on 16 vCPUs (AMD EPYC, Intel Xeon).", "r²SCAN response to a field in VASP, 4 runs (96 to 101 atoms): 457 to 844 s each on 16 vCPUs (AMD EPYC, Intel Xeon).", "r²SCAN+rVV10 force constants in VASP, 4 runs (96 to 101 atoms): 263 to 536 s each on 16 vCPUs (AMD EPYC).", "r²SCAN+rVV10 elastic constants in VASP, 6 runs (96 to 101 atoms): 475 to 1,130 s each on 16 vCPUs (AMD EPYC).", "HSE06 levels in VASP, 4 runs (96 to 101 atoms): 110 to 150 s each on 16 vCPUs (AMD EPYC).", "r²SCAN optical spectrum in VASP, 4 runs (96 to 101 atoms): 323 to 640 s each on 16 vCPUs (AMD EPYC, Intel Xeon).", "r²SCAN response to a field in VASP (again, by damped steps, as the Born charges had missed their sum rule) (101 atoms): 939 s on 16 vCPUs (Intel Xeon).", "melt and quench on the learned potential PET-MAD-S 1.6 (with VASP's single points, to correct its pressure), 3 runs (96 to 101 atoms): 6,021 to 6,425 s each on 4 vCPUs (AMD EPYC)."]}